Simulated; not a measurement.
{"formula": "Bi2AsSe", "space_group": "P2/c", "property": "electric field gradients and quadrupole couplings", "method": {"name": "r²SCAN+rVV10", "program": "dft", "known_error": "In our tests on 74 crystals, 83 quadrupole couplings of various elements lay typically 10% from the measured ones, and within 25% four times in five, though small ones can be far off."}, "notes": ["The gradients are for atoms at rest. Vzz is the tensor's principal value of largest size. A coupling is the size of eQVzz/h, for the isotope's tabulated quadrupole moment Q (Stone, IAEA, INDC(NDS)-0833, 2021, and for Bi arXiv:2503.19488). A site's number counts its element's sites in the structure's order. The gradients are calculated with harder PAW data than usual, which can change the gradients at elements other than Bi by about a tenth.", "Spin–orbit coupling is left out, which can move the gradients at and beside Bi. In our tests it moved some heavy elements' by next to nothing, and Bi's in Bi₂Se₃ by over half."], "caution": "Some of these results are doubtful; see the notes after them.", "structure": {"cell": {"a": 6.049, "b": 6.083, "c": 12.651, "beta": 109.89}, "sites": [["Bi", "4g", 0.1383, 0.2104, 0.1134], ["Bi", "4g", 0.3544, 0.3151, 0.8739], ["As", "4g", 0.1692, 0.3329, 0.6363], ["Se", "4g", 0.3281, 0.1717, 0.3583]], "relaxed_in": "r²SCAN+rVV10", "starting_structure": "a calculated one from the Alexandria database"}, "values": {"sites": {"Bi1": {"Vzz_1e21_V_per_m2": -38.9, "asymmetry": 0.42, "Vzz_axis": "towards a neighbouring As", "isotope": "209Bi", "quadrupole_coupling_size_MHz": 397, "highest_NQR_line_MHz": 65.3}, "Bi2": {"Vzz_1e21_V_per_m2": 37.0, "asymmetry": 0.75, "Vzz_axis": "towards a neighbouring Se", "isotope": "209Bi", "quadrupole_coupling_size_MHz": 378, "highest_NQR_line_MHz": 60.0}, "As": {"Vzz_1e21_V_per_m2": 2.36, "asymmetry": 1.0, "isotope": "75As", "quadrupole_coupling_size_MHz": 17.7, "highest_NQR_line_MHz": 10.2}, "Se": {"Vzz_1e21_V_per_m2": -4.71, "asymmetry": 0.67}}}, "ground_state": {"method": "r²SCAN+rVV10", "program": "dft", "energy_above_hull_meV_per_atom": 100, "magnetic_order": "none"}, "notes_on_the_results": {"notes": ["At Bi1, a coarser mesh of k-points changes the gradient by 6%.", "By Löwdin's projections, Bi1's p orbital along the axis of Vzz holds 0.94 electrons, and the two across it 0.84 each on average; Bi2's p orbital along the axis of Vzz holds 0.82 electrons, and the two across it 0.93 each on average. These counts move charge from anions to cations, so they compare only between sites with like neighbours, and to about 0.03 electron. In our tests an imbalance of under 0.2 electron followed the gradient poorly.", "At As and Se, a coarser mesh of k-points may change the gradient by up to a quarter, or by 0.04 × 10²¹ V/m² where it is small.", "Where the asymmetry is near 1, Vzz's sign and axis say little."]}, "run_times": {"this_property": ["r²SCAN+rVV10 single point with electric field gradients, 2 runs (16 atoms, 800 eV cutoff): 85 s (192 k-points) and 2.3 min (448 k-points) on 16 vCPUs (AMD EPYC).", "r²SCAN+rVV10 single point (16 atoms, 192 k-points): 37 s on 16 vCPUs (AMD EPYC).", "Together these used 69 vCPU-minutes."]}}